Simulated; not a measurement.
{"formula": "NiVO3", "space_group": "P-1", "property": "lattice thermal conductivity", "of": {"temperature_K": 300}, "method": {"name": "the phonons' Boltzmann equation with three-phonon, four-phonon and isotope scattering but none by spins, and wave-like tunnelling between branches, on forces from r²SCAN+U", "program": "The DFT code, phono3py 4.13 and FourPhonon 1.3, with our own scripts for the force constants", "known_error": "In our test of r²SCAN near 300 K on 44 crystals that are bonded in three dimensions, it lay typically 13% above single crystals' measured values and 50% above polycrystals', and one in ten was off by a factor of 2. None of those was a metal or a magnet, or held hydrogen."}, "notes": ["The conductivity is a mean over directions, for the perfect lattice as it is at 0 K, whether or not that survives to this temperature.", "The force constants were fitted to the forces in 70 randomly displaced supercells, with Born charges found by perturbation theory with PBEsol+U, on the crystal as relaxed in that, with a U of 6.2 eV on Ni and 2.4 eV on V.", "The forces are those of the antiferromagnetic state that was calculated, at 0 K. Heat that the spins carry is left out, and so is their scattering of phonons. That scattering would lower the lattice's part, above all where the spins are disordered. In our test at 300 K, MnF₂, MnO and MnTe, and NiO and Fe₂O₃ with a U, came out at 0.7 to 1.4 times their measured conductivities, but Cr₂O₃ at 3.4 times.", "The strongest bonds set the cubic forces' share, which says little of a loosely held atom.", "The carriers' medians are weighted by the heat that each mode carries, and that of the free path needn't be the product of the other two. These medians follow whichever modes still carry the heat, so more scattering can raise them.", "Branches are counted from the lowest at each wavevector.", "The phonons' mesh has 891 wavevectors, and a listed mode's share of the heat is that of all its equivalent wavevectors together. The modes nearest Γ also stand for the longer waves that the mesh misses, so their shares, and those of the lowest frequencies, depend on the mesh.", "Tunnelling between branches is in the conductivity, and is left out of the shares of the heat and of the medians.", "The crystal is taken as perfectly ordered, and any mixing of its elements on one kind of site, as in a solid solution, would usually lower the conductivity, and greatly if their masses differ widely.", "An element's sites are numbered in the order in which the structure lists them.", "The heat capacity and the diffusivity too are the vibrations' alone.", "Wavevectors q are in the reciprocal axes of the conventional cell.", "The remaining notes are on the crystal's structure and ground state.", "In our tests on oxides, the gap in r²SCAN with a U missed measured ones by 0.5 eV on average, and was about as often too wide as too narrow.", "r²SCAN+U can choose the wrong magnetic order, or give one to a crystal that really has none."], "structure": {"cell": {"a": 4.896, "b": 4.982, "c": 5.366, "alpha": 62.64, "beta": 64.54, "gamma": 61.33}, "sites": [["Ni", "2i", 0.1519, 0.148, 0.0522], ["V", "2i", 0.3571, 0.3385, 0.4433], ["O", "2i", 0.0723, 0.4438, 0.2618], ["O", "2i", 0.265, 0.9367, 0.7364], ["O", "2i", 0.4596, 0.7284, 0.2599]], "relaxed_in": "r²SCAN+U (U = 2.4 eV on Ni and 1 eV on V)", "starting_structure": "a calculated one from the Materials Project"}, "values": {"conductivity_W_per_m_K": 12, "conductivity_by_axis_W_per_m_K": {"a": 13, "b": 12, "c": 12}, "principal_conductivities_W_per_m_K": [11, 12, 14], "isotopically_pure_conductivity_W_per_m_K": 12, "conductivity_in_100_nm_grains_W_per_m_K": 7.5, "conductivity_by_axis_within_one_100_nm_grain_W_per_m_K": {"a": 7.9, "b": 7.3, "c": 7.3}, "frequency_below_which_heat_is_carried_in_100_nm_grains_cm-1": {"50%": 115, "90%": 264}, "percent_of_heat_by_the_lowest_three_branches_in_100_nm_grains": 72, "lattice_thermal_diffusivity_mm2_per_s": 3.9, "isochoric_heat_capacity_MJ_per_m3_K": 3.16, "heat_carriers": {"median_free_path_nm": 50, "median_speed_km_per_s": 3.9, "median_lifetime_ps": 11, "percent_of_heat_capacity_that_carries_half_the_heat": 0.73}, "frequency_below_which_heat_is_carried_cm-1": {"50%": 83, "90%": 225}, "percent_of_heat_by_frequency_cm-1": {"0 to 50": 18, "50 to 100": 40, "100 to 150": 22, "150 to 200": 7, "200 to 250": 6, "250 to 300": 3, "over 300": 5}, "percent_of_heat_by_branch": {"1": 25, "2": 31, "3": 26, "4": 2, "5": 1, "6": 2, "7 to 30": 12}, "modes_that_carry_the_most_heat": [{"branch": 3, "at": "q = (0, 0, 1/9)", "equivalent_wavevectors": 2, "frequency_cm-1": 60, "speed_km_per_s": 7.3, "lifetime_ps": 52, "percent_of_heat": 4.0}, {"branch": 3, "at": "q = (1/11, 0, 0)", "equivalent_wavevectors": 2, "frequency_cm-1": 59, "speed_km_per_s": 7.9, "lifetime_ps": 41, "percent_of_heat": 3.4}, {"branch": 2, "at": "q = (1/11, 0, 1/9)", "equivalent_wavevectors": 2, "frequency_cm-1": 39, "speed_km_per_s": 4.2, "lifetime_ps": 100, "percent_of_heat": 2.4}, {"branch": 3, "at": "q = (1/11, 1/9, 1/9)", "equivalent_wavevectors": 2, "frequency_cm-1": 68, "speed_km_per_s": 7.7, "lifetime_ps": 23, "percent_of_heat": 2.0}, {"branch": 1, "at": "q = (0, 1/9, 1/9)", "equivalent_wavevectors": 2, "frequency_cm-1": 37, "speed_km_per_s": 3.8, "lifetime_ps": 100, "percent_of_heat": 2.0}, {"branch": 3, "at": "q = (0, 1/9, 0)", "equivalent_wavevectors": 2, "frequency_cm-1": 67, "speed_km_per_s": 7.4, "lifetime_ps": 24, "percent_of_heat": 1.9}, {"branch": 3, "at": "q = (1/11, 1/9, 0)", "equivalent_wavevectors": 2, "frequency_cm-1": 73, "speed_km_per_s": 7.7, "lifetime_ps": 20, "percent_of_heat": 1.6}, {"branch": 2, "at": "q = (0, 1/9, 1/9)", "equivalent_wavevectors": 2, "frequency_cm-1": 42, "speed_km_per_s": 4.3, "lifetime_ps": 64, "percent_of_heat": 1.6}], "heat_capacity_weighted_anharmonic_linewidth_percent_of_frequency": 1.8, "cubic_forces_at_classical_thermal_displacements_percent_of_harmonic": 15, "four_phonon_percent_of_heat_carrying_phonons_scattering": 4, "tunnelling_percent_of_conductivity": 3}, "ground_state": {"method": "r²SCAN+U", "program": "dft", "energy_above_hull_meV_per_atom": 12, "magnetic_order": "antiferromagnetic"}, "notes_on_the_results": {"notes": ["The direction of the lowest principal value lies 29° from b.", "The conductivity would be 4% higher without four-phonon scattering, and unchanged in the relaxation-time approximation.", "Our own correction for the longest sound waves, which phono3py's mesh samples poorly, gives 15% of the conductivity.", "The grains' walls are taken to scatter every phonon. The conductivity in grains includes 0.41 W/(m K) of tunnelling, which was calculated again with the walls' scattering added to the modes' widths. The values by axis within one grain include tunnelling.", "Tunnelling isn't calculated again for the mean values without four-phonon scattering and with one isotope of each element, but is held at 0.40 W/(m K).", "By the fitted force constants, the lowest optical mode at Γ is 184 cm⁻¹, moving the atoms mostly along c, with 69% of its kinetic energy on Ni and 28% on V; and the lowest mode of the waves that double the cell, at q = (1/2, 1/2, 0), is 121 cm⁻¹, with 48% of its kinetic energy on V, 31% on Ni and 21% on O (12% on O1). A mode can be low because its atoms are heavy, so these shares needn't show which atom is held most loosely.", "A separate calculation of its harmonic spectrum, by frozen waves, found no imaginary mode at its own wavevectors.", "The remaining notes are on the crystal's structure and ground state.", "The crystal's relaxation began in space group P1 with 10 atoms in the primitive cell, and ended within 0.03 Å of the higher symmetry of space group P-1."]}, "run_times": {"this_property": ["Drawing of randomly displaced supercells: 2 s on 4 vCPUs (AMD EPYC).", "r²SCAN+U single point, 74 runs (spin-polarised): from 24 s (60 atoms, 2×2×2 k-mesh) to 4.8 min (100 atoms, 8 k-points) on 16 vCPUs (AMD EPYC), summing to 1.7 h.", "PBEsol+U single point, 4 runs (20 atoms, spin-polarised): from 16 s (32 k-points, light settings) to 30 s (60 k-points) on 4 vCPUs (AMD EPYC), summing to 92 s.", "PBEsol+U single point (20 atoms, 224 k-points, spin-polarised): 20 s on 16 vCPUs (AMD EPYC).", "PBEsol+U search for the lowest filling of the orbitals, 2 runs (20 atoms, 18 k-points, spin-polarised, light settings): 12 to 82 s each on 4 vCPUs (AMD EPYC).", "PBEsol+U relaxation (20 atoms, 60 k-points, spin-polarised, 10 steps): 19 s on 16 vCPUs (AMD EPYC).", "PBEsol+U single point with band energies, 3 runs (20 atoms, 224 k-points, spin-polarised): from 21 s (bands at 30 k-points) to 44 s (bands at 196 k-points) on 16 vCPUs (AMD EPYC), summing to 94 s.", "PBEsol+U DFPT permittivity and Born charges with their ground state (20 atoms, 120 k-points, further k-points of its own for the field's response, spin-polarised): 72 s on 16 vCPUs (AMD EPYC).", "phono3py and FourPhonon, phonon Boltzmann transport with three-phonon scattering and randomly sampled four-phonon processes, after a fit of force constants to given forces (10 atoms, 891 three-phonon q-points): 11 min on 16 vCPUs (AMD EPYC).", "Together these used 32 vCPU-hours."]}}